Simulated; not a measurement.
{"formula": "Cu2Al2TeS3", "space_group": "C2", "property": "point defect", "of": {"defect": "Te vacancy"}, "method": {"name": "r²SCAN supercell at one k-point, searched from several starting structures in PBEsol, corrected for its size, and set against HSE06's band edges", "program": "VASP 6.6.1, with our DFT code for the band edges and the permittivity, and pydefect 0.10.1 for the correction", "known_error": "Seven anion vacancies' levels were 0.6 eV from measured ones on average; formation energies were 0.5 eV off for Schottky and Frenkel pairs, nearly all in halides, and a like calculation of neutral oxygen vacancies was 0.8 eV off."}, "notes": ["Charges from +2 to −4 were calculated, in a supercell of 48 atoms whose images lie 10.2 Å apart. There, at one mean-value k-point, away from Γ, VASP relaxed 22 defect structures with PBEsol, and then, with r²SCAN, the best at each charge that the defect held. A relaxation stops, often at its first step in the second functional, once it is predicted to gain under 4 meV more in the first or 8 meV in the second, and that gain is counted. One that runs out of steps may have up to 50 meV left. The size correction (after Kumagai and Oba) uses a static permittivity of 8.5 to 9.1 by axis.", "The remaining notes are on the crystal's structure and ground state.", "r²SCAN puts Cu's and Ag's filled d levels too high, so such a compound's gap is typically 0.6 to 1.1 eV too narrow, and can close."], "caution": "Some of these results are doubtful; see the notes after them.", "structure": {"cell": {"a": 12.073, "b": 5.477, "c": 5.485, "beta": 116.09}, "sites": [["Cu", "4c", 0.1373, 0, 0.8612], ["Al", "4c", 0.1321, 0.5441, 0.4006], ["Te", "2a", 0, 0.2658, 0], ["S", "2b", 0, 0.7727, 0.5], ["S", "4c", 0.25, 0.2785, 0.7402]], "relaxed_in": "r²SCAN", "starting_structure": "a calculated one from the Open Quantum Materials Database"}, "values": {"host_band_gap_eV": 2.38, "stable_charges": [2, 0, -1, -2], "transition_levels": [{"charges": "+2/0", "above_valence_band_eV": 0.79, "below_conduction_band_eV": 1.59}, {"charges": "0/-1", "above_valence_band_eV": 1.7, "below_conduction_band_eV": 0.68}, {"charges": "-1/-2", "above_valence_band_eV": 2.04, "below_conduction_band_eV": 0.34}], "formation_energy_with_fermi_level_at_valence_band_top_eV": {"+2": 0.89, "+1": 2.26, "0": 2.47, "-1": 4.17, "-2": 6.22, "-3": 9.3}, "formation_energy_with_fermi_level_in_mid_gap_eV": 2.47, "growth_for_these_energies": {"favours_the_defect": "most", "chemical_potentials_from_elements_at_0_K_eV": {"Te": -0.38}, "in_equilibrium_with": ["the phases into which the crystal would decompose, in its place", "elemental Cu", "solid CuAlS₂ from the Materials Project", "solid CuAlTe₂ from the Materials Project", "solid CuAl₅S₈ from the Materials Project"]}, "opposite_growth": {"chemical_potentials_from_elements_at_0_K_eV": {"Te": 0.0}, "in_equilibrium_with": ["the phases into which the crystal would decompose, in its place", "elemental Te"], "adds_to_formation_energy_eV": 0.38}, "unpaired_electrons": {"+2": 0, "0": 0, "-1": 1, "-2": 0}, "capture_of_a_carrier": {"charge_before": -1, "captures": "hole", "zero_phonon_line_eV": 1.7, "relaxation_energy_eV": 0.55, "mean_phonon_energy_meV": null, "huang_rhys_factor": null, "classical_barrier_to_nonradiative_capture_eV": null, "emission_peak_if_radiative_eV": 1.16, "emission_width_at_300_K_eV": 0.4}}, "ground_state": {"method": "r²SCAN", "program": "our DFT code", "energy_above_hull_meV_per_atom": 46, "magnetic_order": "none"}, "notes_on_the_results": {"notes": ["Aligned by the mean electrostatic potential, HSE06's valence-band top lies 0.73 eV below r²SCAN's, and its conduction-band bottom 0.03 eV above r²SCAN's, whose gap is 1.63 eV with the supercell's settings. These values leave out spin–orbit coupling, which hardly changes the ground state's gap. Unless it is said below, a deep level stays put while those edges move, so its depth changes by that edge's shift.", "The level (+2/0) takes more than one electron at once (negative U), and there the charge +1 lies 0.58 eV higher.", "At a charge of +2, its 2 nearest Cu (at first 2.56 Å away) move about 0.35 Å outwards, and its 2 nearest Al (at first 2.57 Å away) move about 0.85 Å outwards. At a charge of 0, its 2 nearest Cu (at first 2.56 Å away) move about 0.3 Å outwards, and its 2 nearest Al (at first 2.57 Å away) move about 0.5 Å inwards. At a charge of −1, with one unpaired electron and 47% of the atoms' spin on two Cu and one Al, one Cu atom nearby moves 2.0 Å, into the empty site, and then has 2 Al at 2.41 to 2.48 Å and 1 Cu at 2.43 Å, while one other Cu atom moves 1.2 Å. At a charge of −2, one Cu atom nearby moves 2.3 Å, into the empty site, and then has 2 Al at 2.31 to 2.41 Å and 1 Cu at 2.38 Å, while one other Cu atom moves 1.4 Å.", "These energies put the crystal 46 meV per atom above its competing phases of other formulas, so it is taken as level with them, which narrows the chemical potentials' range or fixes them.", "At a charge of −1 the defect can capture a hole from the valence-band top, which frees 1.70 eV. The atoms then rearrange, by 22.8 amu^½ Å in mass-weighted distance, and give 0.55 eV to phonons, so the emission peaks at 1.16 eV. Of that relaxation, 0.06 eV is the correction for the cell's size, mostly for the ions' polarisation beyond it. The motion and its forces are only those within the cell. An atom moves by 1.5 Å or more, so that distance is too long if a like site lies nearer. By the forces that set off that motion, the phonons' mean energy is 18 meV, and so the Huang–Rhys factor is 30. That makes the band 0.23 eV wide at half its height in the cold, and 0.40 eV at 300 K. The two states' parabolas cross 0.62 eV up, which is the classical barrier to capture without light. Any error in HSE06's gap passes into these energies. One pair of parabolas doesn't describe so long a move, so the phonons' energy, the Huang–Rhys factor and the barrier can't be trusted. In our tests in GaN, this method's emission peaks were 0.15 to 0.9 eV too low.", "With the Fermi level at the valence-band top, the formation energy is 12.63 eV at a charge of −4. By these runs that charge is never stable, and in a larger cell the defect may not keep it.", "The size correction reaches 2.7 eV, so the energy at a charge of −2 and −3 is less sure. At a charge of −1 and −2 it has in effect become Cu on Te's site beside a vacancy of Cu. No barrier to that change was calculated, so a plain vacancy may persist, with other levels. Only the nearest neighbours are listed, so longer bonds may be left out."]}, "run_times": {"this_property": ["Our DFT code, r²SCAN single point (8 atoms, 60 k-points): 9 s on 4 vCPUs (AMD EPYC).", "Our DFT code, HSE06 single point with band energies (8 atoms, 60 k-points, bands at 4 k-points): 75 s on 16 vCPUs (AMD EPYC).", "Our DFT code, r²SCAN single point with band energies (8 atoms, 128 k-points, bands at 4 k-points): 7 s on 4 vCPUs (AMD EPYC).", "Our DFT code, r²SCAN DFPT Γ-point phonons, permittivity and Born charges with their ground state (8 atoms, 96 k-points, further k-points of its own for the field's response): 49 s on 16 vCPUs (AMD EPYC).", "pydefect, finite-size charge corrections, 25 runs: 2 to 3 s each on 4 vCPUs (AMD EPYC), summing to 54 s.", "Its runs, timed or not, include those on the perfect crystal, and any on an element, but not those behind its hull of competing phases."]}}